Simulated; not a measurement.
{"material": "amorphous Hf₀.₇Pr₀.₃O₁.₃₅N₀.₃₄ on GaN", "family": "amorphous insulators on GaN and silicon carbide", "design": {"channel": "GaN", "host": "Hf", "guest": "Pr", "share": 0.3, "nitrogen": 0.2}, "what": "one cell of amorphous Hf₀.₇Pr₀.₃O₁.₃₅N₀.₃₄", "formula": "Hf26Pr11N13O49", "method": "Quenched from the melt with the learned potential PET-MAD, which also gave the vibrations, and relaxed with its cell in r²SCAN (our DFT code). The gap with vibrations is from one snapshot, so its difference from the gap at rest is noisy. A gap is at Γ. It passes over one filled level for every 20 anions, and up to as many empty ones that are spread over fewer than ten atoms. The optical permittivity is from r²SCAN in VASP.", "check_against_measurements": {"summary": "Barriers for holes were compared with 18 photoemission values from three groups, mostly of simple oxides on GaN. A change of insulator within one group's values was 0.63 eV off, against 1.03 eV for predicting no change, but among the metal oxides alone it was hardly better than predicting no change. Barriers for electrons failed the same check (1.6 eV off, no better than no change), and oxynitrides, the interface's own dipole and the other properties are unchecked.", "properties": {"barrier for holes": {"bar": "missed, with an error in a change of 0.63 eV, where 0.5 was allowed and predicting no change gives 1.03", "least_change_taken_as_resolved": "0.65 eV"}}, "failed": {"barrier for electrons": "an error in a change of 1.63 eV, against a bar of 0.50 and 1.60 for predicting no change"}}, "known_limit": "Against 12 measured cases on GaN and SiC, ten of this method's conduction edges were within about 0.8 eV, as often high as low. MgO's was about 3 eV too low, and that of an oxide of Al and Ti 1.5 eV too high. So a change in the barrier for electrons between insulators was no better than predicting none. Where our DFT code holds a lanthanide's 4f shell in the core, it uses pslibrary's PAW files with an added f projector. That projector was set by agreement with VASP, so a repeat in VASP isn't wholly independent.", "caveats": ["The learned potential treated Pr as La. DFT has Pr with its 4f shell in the core, so the edges leave out any 4f levels.", "By our own rule, a cell is partly crystallised if its cations' strongest Bragg peak is over half a perfect crystal's. Glassy ones have 0.15 to 0.4 of it, and some lie between.", "The hybrid's gaps of these glasses can miss those of real films by about 2 eV either way. Silica's is 9.9 eV against a measured 8.9 (Afanas'ev and Stesmans, 2000), and MgO's barriers on GaN are 2.3 eV for holes and 0.1 for electrons, against a measured 1.2 and 2.8 (Supardan and colleagues, 2019)."], "quench_ps": 13.8, "partly_crystallised": false, "density_g_cm3": 8.483, "optical_permittivity_zz": 4.656, "gap_ev": {"r2scan": 3.647, "hse06": 4.483, "dielectric_dependent_pbe0": 4.939, "dielectric_dependent_pbe0_with_vibrations": 4.785}, "cations": {"Hf": {"anions_around": 5.885, "median_bond_angstrom": 2.095}, "Pr": {"anions_around": 7.545, "median_bond_angstrom": 2.531}}, "largest_force_left_ev_angstrom": 0.042, "structure_from_learned_potential": {"lattice_angstrom": [[11.28, 0.0, 0.0], [0.0, 11.28, 0.0], [0.0, 0.0, 11.28]], "sites_fractional": [["O", 0.8125, 0.6671, 0.4834], ["Hf", 0.2917, 0.0828, 0.3242], ["Hf", 0.0173, 0.9714, 0.333], ["Hf", 0.9894, 0.685, 0.1628], ["O", 0.3451, 0.0766, 0.4984], ["O", 0.6824, 0.2429, 0.1915], ["O", 0.5872, 0.5228, 0.1366], ["Hf", 0.7553, 0.8369, 0.4676], ["Hf", 0.0607, 0.2251, 0.8891], ["Pr", 0.7636, 0.5579, 0.306], ["O", 0.6612, 0.4395, 0.4489], ["N", 0.968, 0.1483, 0.6948], ["Hf", 0.4529, 0.7809, 0.9871], ["Hf", 0.3043, 0.291, 0.0872], ["O", 0.4379, 0.3673, 0.941], ["O", 0.1286, 0.0989, 0.3994], ["O", 0.6023, 0.195, 0.9518], ["O", 0.1367, 0.2634, 0.0414], ["Hf", 0.4905, 0.4195, 0.5326], ["N", 0.9162, 0.3549, 0.1489], ["Hf", 0.772, 0.8268, 0.1385], ["Hf", 0.5964, 0.3451, 0.0556], ["O", 0.9761, 0.5938, 0.3129], ["O", 0.3955, 0.814, 0.6676], ["N", 0.9796, 0.8753, 0.8072], ["Pr", 0.067, 0.3099, 0.2951], ["O", 0.4472, 0.8725, 0.1506], ["Pr", 0.2063, 0.8134, 0.7478], ["O", 0.7763, 0.842, 0.6457], ["Hf", 0.7021, 0.2563, 0.4136], ["N", 0.5699, 0.8802, 0.4999], ["O", 0.101, 0.3172, 0.5268], ["Pr", 0.737, 0.5498, 0.6507], ["O", 0.462, 0.3376, 0.1788], ["O", 0.2652, 0.237, 0.2564], ["N", 0.2655, 0.8067, 0.9752], ["N", 0.91, 0.9313, 0.468], ["Hf", 0.2377, 0.9915, 0.9916], ["O", 0.6395, 0.7813, 0.0321], ["O", 0.9347, 0.8372, 0.2362], ["N", 0.3871, 0.7452, 0.3542], ["Pr", 0.7356, 0.2159, 0.791], ["Hf", 0.2789, 0.8037, 0.2195], ["O", 0.0452, 0.6518, 0.7271], ["O", 0.524, 0.5971, 0.5909], ["O", 0.2284, 0.6551, 0.5696], ["Hf", 0.5245, 0.8532, 0.3245], ["O", 0.146, 0.8412, 0.3552], ["O", 0.9934, 0.3874, 0.8713], ["Hf", 0.9296, 0.2874, 0.5731], ["O", 0.1994, 0.2601, 0.7833], ["N", 0.5193, 0.6386, 0.8804], ["Pr", 0.5465, 0.0515, 0.0942], ["N", 0.2626, 0.4653, 0.1315], ["O", 0.2616, 0.0184, 0.812], ["O", 0.8822, 0.1749, 0.9546], ["O", 0.9118, 0.4441, 0.6417], ["N", 0.6888, 0.7831, 0.2935], ["O", 0.9611, 0.115, 0.2335], ["Hf", 0.9476, 0.7103, 0.862], ["N", 0.7281, 0.4257, 0.9553], ["O", 0.7845, 0.6502, 0.8376], ["O", 0.1631, 0.6834, 0.1728], ["O", 0.098, 0.9254, 0.6119], ["O", 0.8792, 0.2976, 0.397], ["Hf", 0.8447, 0.1916, 0.1304], ["Hf", 0.5264, 0.0659, 0.5035], ["Hf", 0.9219, 0.9653, 0.6604], ["Pr", 0.1477, 0.4632, 0.6972], ["N", 0.3611, 0.1243, 0.0216], ["Hf", 0.4155, 0.509, 0.2198], ["Pr", 0.1765, 0.1212, 0.6139], ["O", 0.0409, 0.6032, 0.992], ["Hf", 0.6727, 0.6042, 0.9836], ["O", 0.4039, 0.4922, 0.3962], ["Hf", 0.2312, 0.6015, 0.0192], ["O", 0.4686, 0.0306, 0.3116], ["Hf", 0.3951, 0.703, 0.5328], ["O", 0.3579, 0.4206, 0.6575], ["O", 0.5509, 0.0802, 0.6821], ["Hf", 0.9007, 0.457, 0.009], ["N", 0.8237, 0.6214, 0.1044], ["O", 0.5242, 0.2512, 0.4755], ["O", 0.3844, 0.6593, 0.1149], ["O", 0.7798, 0.0121, 0.8067], ["O", 0.5843, 0.4055, 0.7128], ["O", 0.9174, 0.818, 0.0176], ["Pr", 0.411, 0.164, 0.8237], ["O", 0.2259, 0.9774, 0.1882], ["O", 0.0701, 0.0465, 0.9665], ["O", 0.496, 0.9383, 0.9127], ["Hf", 0.9035, 0.982, 0.9352], ["Pr", 0.0437, 0.7136, 0.4847], ["Hf", 0.4463, 0.4879, 0.8078], ["O", 0.6822, 0.0833, 0.4122], ["O", 0.2731, 0.5483, 0.8519], ["O", 0.7511, 0.2461, 0.5846], ["O", 0.775, 0.001, 0.0858], ["Pr", 0.5952, 0.8795, 0.7346]]}, "structure_after_r2scan": {"lattice_angstrom": [[11.61, 0.215, -0.335], [0.215, 11.352, 0.049], [-0.335, 0.049, 10.643]], "sites_fractional": [["O", 0.8002, 0.6523, 0.4513], ["Hf", 0.3058, 0.0937, 0.3187], ["Hf", 0.0311, 0.9629, 0.3634], ["Hf", 0.9836, 0.6679, 0.1555], ["O", 0.3609, 0.0922, 0.507], ["O", 0.693, 0.2493, 0.2221], ["O", 0.589, 0.5218, 0.1433], ["Hf", 0.7533, 0.8226, 0.4735], ["Hf", 0.0644, 0.2244, 0.8802], ["Pr", 0.7901, 0.4998, 0.287], ["O", 0.6493, 0.4386, 0.4386], ["N", 0.9851, 0.1659, 0.6893], ["Hf", 0.439, 0.7749, 0.986], ["Hf", 0.304, 0.3014, 0.0883], ["O", 0.432, 0.3645, 0.9491], ["O", 0.1442, 0.1048, 0.3823], ["O", 0.602, 0.1869, 0.9679], ["O", 0.1329, 0.2793, 0.046], ["Hf", 0.4999, 0.4067, 0.5376], ["N", 0.9068, 0.3587, 0.1404], ["Hf", 0.7749, 0.8259, 0.1367], ["Hf", 0.587, 0.3401, 0.0646], ["O", 0.9957, 0.5593, 0.304], ["O", 0.392, 0.779, 0.6635], ["N", 0.9924, 0.8947, 0.7878], ["Pr", 0.0717, 0.3065, 0.2889], ["O", 0.4391, 0.8656, 0.156], ["Pr", 0.1974, 0.8268, 0.7248], ["O", 0.7817, 0.7649, 0.6773], ["Hf", 0.7082, 0.2619, 0.426], ["N", 0.5869, 0.888, 0.5205], ["O", 0.1042, 0.3283, 0.5233], ["Pr", 0.7458, 0.5485, 0.6332], ["O", 0.462, 0.3457, 0.1929], ["O", 0.2722, 0.2541, 0.2675], ["N", 0.262, 0.8115, 0.951], ["N", 0.8998, 0.9079, 0.474], ["Hf", 0.2463, 0.9935, 0.9857], ["O", 0.6381, 0.7882, 0.018], ["O", 0.9393, 0.8197, 0.2424], ["N", 0.3912, 0.7329, 0.3667], ["Pr", 0.7166, 0.2083, 0.7879], ["Hf", 0.271, 0.8007, 0.2306], ["O", 0.054, 0.6688, 0.7319], ["O", 0.5393, 0.5724, 0.6166], ["O", 0.2043, 0.6495, 0.5596], ["Hf", 0.5168, 0.8527, 0.3404], ["O", 0.1467, 0.8293, 0.363], ["O", 0.9713, 0.3758, 0.8298], ["Hf", 0.9407, 0.3233, 0.5886], ["O", 0.2055, 0.2749, 0.7903], ["N", 0.5169, 0.6389, 0.8791], ["Pr", 0.5539, 0.027, 0.096], ["N", 0.2622, 0.4749, 0.1385], ["O", 0.2562, 0.0309, 0.798], ["O", 0.8847, 0.1755, 0.9505], ["O", 0.948, 0.5, 0.5941], ["N", 0.6793, 0.8326, 0.2892], ["O", 0.954, 0.1081, 0.2451], ["Hf", 0.92, 0.7339, 0.814], ["N", 0.7109, 0.4144, 0.9583], ["O", 0.805, 0.598, 0.8556], ["O", 0.1482, 0.7111, 0.1482], ["O", 0.0929, 0.9649, 0.569], ["O", 0.8778, 0.3074, 0.4076], ["Hf", 0.8425, 0.1936, 0.1333], ["Hf", 0.5419, 0.0697, 0.5218], ["Hf", 0.9285, 0.9991, 0.646], ["Pr", 0.1539, 0.4794, 0.6905], ["N", 0.361, 0.1271, 0.0407], ["Hf", 0.4184, 0.5163, 0.2258], ["Pr", 0.1838, 0.141, 0.6046], ["O", 0.0299, 0.5783, 0.9905], ["Hf", 0.6685, 0.5987, 0.9892], ["O", 0.3972, 0.495, 0.4081], ["Hf", 0.2153, 0.604, 0.0159], ["O", 0.4834, 0.0321, 0.3189], ["Hf", 0.3733, 0.6505, 0.5372], ["O", 0.3515, 0.4714, 0.6364], ["O", 0.5551, 0.0728, 0.7077], ["Hf", 0.8922, 0.4538, 0.9737], ["N", 0.8122, 0.6303, 0.1169], ["O", 0.5363, 0.2467, 0.4648], ["O", 0.3715, 0.6611, 0.113], ["O", 0.7981, 0.0157, 0.7831], ["O", 0.5274, 0.3403, 0.7216], ["O", 0.9043, 0.811, 0.9903], ["Pr", 0.4153, 0.1687, 0.8295], ["O", 0.2364, 0.9738, 0.1934], ["O", 0.0784, 0.0513, 0.9668], ["O", 0.4755, 0.9374, 0.9098], ["Hf", 0.9136, 0.9865, 0.9332], ["Pr", 0.0146, 0.6847, 0.4765], ["Hf", 0.4422, 0.4899, 0.8072], ["O", 0.7178, 0.107, 0.5108], ["O", 0.2799, 0.5456, 0.8554], ["O", 0.7666, 0.3295, 0.6203], ["O", 0.7798, 0.0011, 0.0764], ["Pr", 0.5771, 0.8472, 0.7404]]}, "run_times": ["r²SCAN and HSE06 on the channel's crystal in our DFT code (4 atoms): 11 s on 16 vCPUs (Intel Xeon).", "melt, quench and vibrations of the glass with PET-MAD, 6 runs (99 atoms): 1,140 to 2,094 s each on 4 vCPUs (AMD EPYC).", "r²SCAN relaxation of the glass in our DFT code, 6 runs (99 atoms): 372 to 2,783 s each on 16 vCPUs (Intel Xeon).", "levels of the glass in our DFT code, once with HSE06 and twice with dielectric-dependent PBE0, 6 runs (99 atoms): 590 to 919 s each on 16 vCPUs (Intel Xeon).", "melt and quench of the insulator on the channel with PET-MAD, 10 runs (283 atoms): 913 to 1,667 s each on 16 vCPUs (AMD EPYC, Intel Xeon).", "r²SCAN relaxation of the stack in our DFT code, 10 runs (373 atoms): 559 to 2,962 s each on 16 vCPUs (Intel Xeon)."]}